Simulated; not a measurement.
{"formula": "Cd3TeSe2", "space_group": "Fdd2", "property": "surface energy and band edges", "of": {"face": "(1 0 0)", "termination": "Cd, with CdTeSe2 at 0.10 Å beneath it as cut"}, "method": {"name": "r²SCAN+rVV10 on a slab", "program": "dft", "known_error": "In our r²SCAN tests on ten faces, ionisation energies were 0.8 eV too low on average and up to 1.7 (MgO and ZnO), and seven faces' affinities 0.4 eV off on average and up to 1.2; the surface energy is untested."}, "notes": ["The cut breaks 4.8 Cd–Se (2.64 to 2.66 Å) and 2.4 Cd–Te (2.80 to 2.81 Å) bonds per nm², for the two new faces together.", "The slab is bare and stoichiometric. A learned potential (PET-OMat) chose its cut and starting positions, from which r²SCAN+rVV10 relaxed it, with its middle held. A reconstruction may have been missed.", "The remaining notes are on the crystal's structure and ground state.", "Without spin–orbit coupling, a narrow gap in r²SCAN+rVV10 of a compound of Sb, Te, Hg or Tl can be too wide as well as too narrow.", "With spin–orbit coupling a gap in r²SCAN+rVV10 is usually too narrow, so it needn't be nearer the real one than the gap without."], "caution": "The crystal's structure or ground state is in some doubt; see the notes after the results.", "structure": {"cell": {"a": 8.821, "b": 26.462, "c": 12.468}, "sites": [["Cd", "16b", 0.0005, 0.2442, 0], ["Cd", "16b", 0.0106, 0.0804, 0.5064], ["Cd", "16b", 0.0111, 0.418, 0.5096], ["Te", "16b", 0.0012, 0.3309, 0.1297], ["Se", "8a", 0, 0, 0.1314], ["Se", "8a", 0, 0, 0.6313], ["Se", "16b", 0.0002, 0.1649, 0.13]], "relaxed_in": "r²SCAN+rVV10", "starting_structure": "a calculated one from the Alexandria database", "slab": {"atoms": 120, "thickness_A": 22.1, "surface_cell": {"a": 12.47, "b": 14.63, "gamma": 115.2}}}, "values": {"surface_energy_J_per_m2": 0.43, "ionisation_energy_eV": 5.79, "electron_affinity_eV": 4.8, "gap_at_face_eV": 0.99, "tensile_surface_stress_averaged_over_directions_N_per_m": 0.3, "outer_atoms_move_out_from_slab_middle_A": {"Cd": -0.57}}, "ground_state": {"method": "r²SCAN+rVV10", "program": "dft", "energy_above_hull_meV_per_atom": 8, "magnetic_order": "none"}, "notes_on_the_results": {"notes": ["HSE06 wasn't run on this slab, and so gives no band edges, but it gives the crystal a gap of 1.44 eV.", "The values leave out spin–orbit coupling, which takes the crystal's gap from 0.99 to 0.83 eV, and can move both band edges.", "The remaining notes are on the crystal's structure and ground state.", "The ground state's band edges weren't searched for again with spin–orbit coupling, so its gap with that may be too wide."]}, "run_times": {"this_property": ["The learned potential PET-OMat, first guess at the structure, which DFT may not use (24 atoms): 8 s on 4 vCPUs (AMD EPYC).", "The learned potential PET-OMat, screening and relaxations of candidate slabs, 3 runs (at most 128 atoms): from 65 s (1 face) to 8.5 min (15 faces) on 16 vCPUs (AMD EPYC), summing to 11 min.", "r²SCAN+rVV10 relaxation in a fixed cell, 4 runs (cell with vacuum): from 37 s (24 atoms, 9 k-points, 4 steps) to 2.6 min (48 atoms, 6 k-points, 6 steps) on 16 vCPUs (AMD EPYC), summing to 7.3 min.", "r²SCAN+rVV10 single point, 5 runs: from 60 s (24 atoms, 16 k-points, cell with vacuum) to 6.3 min (24 atoms, 72 k-points) on 4 vCPUs, summing to 15 min.", "r²SCAN+rVV10 single point, 3 runs (cell with vacuum): from 93 s (48 atoms, 12 k-points) to 3.3 min (72 atoms, 12 k-points) on 16 vCPUs (AMD EPYC), summing to 7.0 min.", "r²SCAN+rVV10 single point with band energies (48 atoms, 16 k-points, bands at 20 k-points, cell with vacuum): 7 s on one H100 GPU.", "r²SCAN+rVV10 single point with band energies (24 atoms, 32 k-points, bands at 1 k-point): 50 s on 4 vCPUs (Intel Xeon 6975P-C).", "HSE06 single point (24 atoms, 25 k-points): 72 s on 32 vCPUs (Intel Xeon).", "HSE06 single point, 2 runs (cell with vacuum): 3.3 min (24 atoms, 9 k-points) and 5.8 min (48 atoms, 4 k-points) on 16 vCPUs (Intel Xeon).", "r²SCAN+rVV10 single point, 4 runs (cell with vacuum): from 12 s (24 atoms, 9 k-points) to 6.4 min (120 atoms, 6 k-points) on 16 vCPUs, summing to 9.7 min.", "r²SCAN+rVV10 relaxation in a fixed cell, 2 runs (cell with vacuum, 5 steps): 4.7 min (72 atoms, 6 k-points) and 5.6 min (120 atoms, 4 k-points) on 16 vCPUs (Intel Xeon).", "r²SCAN+rVV10 single point with band energies, 2 runs (cell with vacuum): 7.5 min (72 atoms, 12 k-points, bands at 17 k-points) and 14 min (120 atoms, 6 k-points, bands at 14 k-points) on 16 vCPUs (Intel Xeon).", "Together these used 22 vCPU-hours and 7 s of an H100.", "These runs were for 3 cuts of its faces together."]}}